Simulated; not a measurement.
{"formula": "C5H7BrO2Pd", "space_group": "P-1", "property": "orbital make-up of the electronic states", "method": {"name": "r²SCAN+rVV10, with Löwdin's projections of the states", "program": "our DFT code", "known_error": "In our tests on 61 crystals, our DFT code and VASP agreed within 0.05 eV on a centre and 1 point on a share nine times in ten, but another choice of orbitals often changes a share by 10 to 60% of itself, and typically moves a centre by 0.1 eV, or by 0.3 for an early metal's d and 0.7 for a metal's p."}, "notes": ["Our DFT code projects the states on free atoms' orbitals, made orthogonal by Löwdin's method, and our own script averages over energy, so counts and shares are approximate.", "A shell's centre is the mean energy of the middle 80% of its filled states, over all its element's atoms, and its marks are the means around their 10% and 90% points. Its count includes its share of the bonds, so a formally empty shell has one too.", "What a shell has below the lowest energy that is counted, as in the 2s bands of N, O and F, is left out, so its count can be short.", "Energies are from the valence-band top, and states are counted down to −12 eV. A shell may have gaps between its marks, so its centre is a mean and needn't be a level. Weight in a distant band can pull a mark far out, and the centre too.", "The shares of the highest filled and the lowest empty state are means over any states that are degenerate with them. Those within 0.3 eV can differ, since a flatter band nearby can outweigh that state.", "The rest of the states lies in shells that aren't named, such as most elements' outer s, or in no orbital, as between the atoms. Most metals' empty p shells aren't projected on, so their neighbours' counts and shares take in part of that weight.", "These states are calculated without spin–orbit coupling, which would split Br 4p.", "The remaining notes are on the crystal's structure and ground state.", "In a crystal of molecules, the gap in r²SCAN+rVV10 was typically 35 to 45% narrower than by G₀W₀ in our tests."], "structure": {"cell": {"a": 4.87, "b": 6.051, "c": 12.05, "alpha": 84.97, "beta": 80.33, "gamma": 85.82}, "sites": [["Pd", "2i", 0.1592, 0.1031, 0.1075], ["H", "2i", 0.0692, 0.3951, 0.2728], ["H", "2i", 0.2183, 0.5144, 0.5571], ["H", "2i", 0.2594, 0.2866, 0.4684], ["H", "2i", 0.4187, 0.9422, 0.2669], ["H", "2i", 0.436, 0.271, 0.5857], ["H", "2i", 0.3676, 0.7477, 0.8753], ["H", "2i", 0.4077, 0.5073, 0.1032], ["C", "2i", 0.0121, 0.0245, 0.6415], ["C", "2i", 0.2309, 0.0517, 0.2769], ["C", "2i", 0.2396, 0.2803, 0.2404], ["C", "2i", 0.2466, 0.3351, 0.5541], ["C", "2i", 0.4295, 0.3411, 0.1433], ["O", "2i", 0.0048, 0.2465, 0.6255], ["O", "2i", 0.1999, 0.9028, 0.5967], ["Br", "2i", 0.1225, 0.2246, 0.9048]], "relaxed_in": "r²SCAN+rVV10", "starting_structure": "a measured one from the Crystallography Open Database"}, "values": {"filled_shells": {"Pd 4d": {"electrons_per_atom": 8.9, "centre_eV": -1.47, "lower_mark_eV": -4.0, "upper_mark_eV": -0.3}, "H 1s": {"electrons_per_atom": 0.7, "centre_eV": -5.61, "lower_mark_eV": -9.3, "upper_mark_eV": -2.6}, "C 2p": {"electrons_per_atom": 2.7, "centre_eV": -5.2, "lower_mark_eV": -8.6, "upper_mark_eV": -2.0}, "O 2p": {"electrons_per_atom": 4.4, "centre_eV": -3.9, "lower_mark_eV": -7.6, "upper_mark_eV": -1.2}, "Br 4p": {"electrons_per_atom": 5.4, "centre_eV": -2.17, "lower_mark_eV": -3.8, "upper_mark_eV": -0.4}}, "shares_within_0.3_eV_of_the_valence_band_top_percent": {"Pd 4d": 61, "Br 4p": 30, "C 2p": 4, "H 1s": 1, "O 2p": 1, "the rest": 3}, "shares_within_0.3_eV_of_the_conduction_band_bottom_percent": {"C 2p": 42, "Pd 4d": 30, "Br 4p": 12, "O 2p": 10, "H 1s": 1, "the rest": 6}, "shares_of_the_highest_filled_state_percent": {"Pd 4d": 66, "Br 4p": 22, "C 2p": 6, "H 1s": 1, "the rest": 3}, "shares_of_the_lowest_empty_state_percent": {"C 2p": 40, "Pd 4d": 33, "Br 4p": 10, "O 2p": 9, "H 1s": 1, "the rest": 7}}, "ground_state": {"method": "r²SCAN+rVV10", "program": "our DFT code", "energy_above_hull_meV_per_atom": 204, "magnetic_order": "none"}, "run_times": {"this_property": ["Our DFT code, r²SCAN+rVV10 single point with density of states (32 atoms, 72 k-points, 540-point k-mesh for the density of states): 58 s on 16 vCPUs (AMD EPYC)."]}}